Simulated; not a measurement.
{"formula": "MgScAlO4", "space_group": "Imma", "property": "electric field gradients and quadrupole couplings", "method": {"name": "r²SCAN", "program": "dft", "known_error": "In our tests on 74 crystals, 83 quadrupole couplings of various elements lay typically 10% from the measured ones, and within 25% four times in five, though small ones can be far off."}, "notes": ["The gradients are for atoms at rest. Vzz is the tensor's principal value of largest size. A coupling is the size of eQVzz/h, for the isotope's tabulated quadrupole moment Q (Stone, IAEA, INDC(NDS)-0833, 2021). A site's number counts its element's sites in the structure's order.", "The remaining notes are on the crystal's structure and ground state.", "The gap in r²SCAN is typically 20 to 30% too narrow, by our tests."], "caution": "Some of these results are doubtful; see the notes after them.", "values": {"sites": {"Mg": {"Vzz_1e21_V_per_m2": 0.73, "asymmetry": 0.24, "isotope": "25Mg", "quadrupole_coupling_size_MHz": 3.51, "highest_NQR_line_MHz": 1.04}, "Sc": {"Vzz_1e21_V_per_m2": 1.71, "asymmetry": 0.81, "isotope": "45Sc", "quadrupole_coupling_size_MHz": 9.11, "highest_NQR_line_MHz": 1.81}, "Al": {"Vzz_1e21_V_per_m2": -0.64, "asymmetry": 0.75, "Vzz_axis": "along b", "isotope": "27Al", "quadrupole_coupling_size_MHz": 2.27, "highest_NQR_line_MHz": 0.625}, "O1": {"Vzz_1e21_V_per_m2": 4.88, "asymmetry": 0.05, "isotope": "17O", "quadrupole_coupling_size_MHz": 3.02, "highest_NQR_line_MHz": 0.906}, "O2": {"Vzz_1e21_V_per_m2": 4.39, "asymmetry": 0.02, "isotope": "17O", "quadrupole_coupling_size_MHz": 2.71, "highest_NQR_line_MHz": 0.814}}}, "structure": {"cell": {"a": 5.868, "b": 5.998, "c": 8.345}, "sites": [["Mg", "4c", 0.25, 0.25, 0.25], ["Sc", "4a", 0, 0, 0], ["Al", "4e", 0, 0.25, 0.6284], ["O", "8h", 0, 0, 0.7498], ["O", "8i", 0.2498, 0.25, 1.0001]], "relaxed_in": "r²SCAN", "starting_structure": "a calculated one from the Alexandria database"}, "ground_state": {"method": "r²SCAN", "program": "dft", "energy_above_hull_meV_per_atom": 78, "magnetic_order": "none"}, "notes_on_the_results": {"notes": ["By Löwdin's projections, Al's p orbital along the axis of Vzz holds 0.42 electrons, and the two across it 0.41 each on average. These counts move charge from anions to cations, so they compare only between sites with like neighbours, and to about 0.03 electron. In our tests an imbalance of under 0.2 electron followed the gradient poorly.", "Where the asymmetry is near 1, Vzz's sign and axis say little.", "The remaining notes are on the crystal's structure and ground state.", "Another structure of this formula, one from the Materials Project in space group R3m, lies 24 meV per atom below the crystal."]}, "run_times": {"this_property": ["r²SCAN single point with electric field gradients (14 atoms, 300 k-points): 12 s on 4 vCPUs (AMD EPYC).", "r²SCAN single point (14 atoms, 300 k-points): 17 s on 4 vCPUs (AMD EPYC).", "Together these used 1.9 vCPU-minutes."]}}